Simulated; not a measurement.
{"formula": "InI2Br", "space_group": "P1", "property": "band gap", "method": {"name": "HSE06, without phonons or spin–orbit coupling, but for the values that name the coupling", "program": "dft", "known_error": "In our tests on 31 oxides and halides of Zn, Cd, Ga, In, Ge, Sn or Sb, HSE06's gap was nearly always narrower than the measured one, by 0.55 eV on average."}, "notes": ["HSE06's band edges were sought on its k-mesh, at points where the ground state's bands lie at or near their edges, and where its own levels pointed to a narrower gap. So a place that symmetry doesn't fix is usually taken from those bands, and is only rough.", "The change that spin–orbit coupling makes to the gap is from HSE06 made self-consistent with it.", "Coordinates of k are in the reciprocal axes of the conventional cell."], "values": {"band_gap_eV": 2.62, "gap_type": "indirect", "valence_top_at": "zone-boundary point k = (0, 0, 0.5)", "conduction_bottom_at": "near k = (0.47, 0.09, −0.41)", "least_direct_gap_eV": 2.74, "least_direct_gap_at": "zone-boundary point k = (0, 0, 0.5)", "band_gap_with_spin_orbit_eV": 2.29, "least_direct_gap_with_spin_orbit_eV": 2.41}, "structure": {"cell": {"a": 7.039, "b": 7.13, "c": 7.801, "alpha": 90.75, "beta": 115.87, "gamma": 119.44}, "sites": [["In", "1a", 0, 0, 0], ["In", "1a", 0.3375, 0.672, 0.0024], ["I", "1a", 0.1727, 0.2543, 0.752], ["I", "1a", 0.1819, 0.4188, 0.2574], ["I", "1a", 0.5007, 0.9197, 0.75], ["I", "1a", 0.8394, 0.5889, 0.7479], ["Br", "1a", 0.4522, 0.0467, 0.2334], ["Br", "1a", 0.8189, 0.7771, 0.2317]], "relaxed_in": "r²SCAN+rVV10", "starting_structure": "a calculated one from the Materials Project"}, "ground_state": {"method": "r²SCAN+rVV10", "program": "dft", "energy_above_hull_meV_per_atom": 8, "band_gap_eV": 2.08, "band_gap_with_spin_orbit_eV": 1.8, "magnetic_order": "none"}, "run_times": {"this_property": ["HSE06 single point with band energies, 2 runs (8 atoms): 23 s (3×3×3 k-mesh, bands at 3 k-points) and 32 s (48 k-points, bands at 7 k-points) on 16 vCPUs.", "HSE06+SOC single point with band energies (8 atoms, 3×3×3 k-mesh, bands at 3 k-points): 2.7 min on 16 vCPUs (AMD EPYC).", "Together these used 58 vCPU-minutes."]}}